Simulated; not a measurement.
{"formula": "GeNb3S6", "space_group": "P6_3/mcm", "property": "vacancy", "of": {"defect": "S vacancy", "charge": 0}, "method": {"name": "r²SCAN supercell, relaxed in a fixed cell", "program": "dft", "known_error": "In 25 pure metals the vacancy's energy was 0.3 eV from the measured one on average and up to 1.1 eV off; no alloy or metallic compound was checked, and of magnetic compounds only two oxides, whose O vacancies were 0.3 and 0.9 eV too high."}, "notes": ["It is in a supercell of 60 atoms that repeats every 10.1 Å.", "In the compound the chemical potential of S is at most its element's, and wherever it is lower, the vacancy costs less by as much."], "caution": "Some of these results are doubtful; see the notes after them.", "values": {"formation_energy_with_its_atom_put_in_its_element_eV": 3.32, "the_same_with_no_atom_moved_eV": 3.73, "element_as": "orthorhombic S₈ (space group Fddd)", "change_of_net_moment_muB": 0.0}, "structure": {"cell": {"a": 5.81, "c": 13.557}, "sites": [["Ge", "2b", 0, 0, 0], ["Nb", "2a", 0, 0, 0.25], ["Nb", "4c", "1/3", "2/3", 0.25], ["S", "12k", 0.3339, 0, 0.135]], "relaxed_in": "r²SCAN", "starting_structure": "a measured one from the Crystallography Open Database"}, "ground_state": {"method": "r²SCAN", "program": "dft", "energy_above_hull_meV_per_atom": 0, "magnetic_order": "none"}, "notes_on_the_results": {"notes": ["The energy with no atom moved is rough, since it adds the gain by relaxing as found on the relaxation's coarser k-points.", "Relaxing moves the nearest atoms: 3 Nb by 0.10 to 0.20 Å outwards; 1 Ge by 0.24 Å outwards.", "The final run's finer k-points raised the vacancy's energy by 0.12 eV, which is included. A learned potential (PET-OMat) gave DFT its first guess. It also pushed the atoms around this vacancy to look for other minima, and the lowest that it reached in that way led DFT to a higher form. From the undistorted crystal, DFT reached the same energy. Also relaxed: the same site from a pushed guess, 0.19 eV higher (its largest move is Ge's 0.99 Å and its shortest new contact is Ge–Nb at 2.74 Å). That comparison is only on the relaxation's coarser k-points."]}, "run_times": {"this_property": ["The learned potential PET-OMat, relaxations of a supercell with a vacancy (59 atoms, 1 defect position): 32 s on 16 vCPUs (AMD EPYC).", "r²SCAN relaxation in a fixed cell, 4 runs (18 k-points): from 55 s (60 atoms, 6 steps) to 1.8 min (59 atoms, 10 steps) on 16 vCPUs (AMD EPYC), summing to 5.2 min.", "r²SCAN single point, 9 runs: from 14 s (20 atoms, 540 k-points) to 3.3 min (59 atoms, 180 k-points) on 16 vCPUs (AMD EPYC), summing to 11 min.", "r²SCAN single point (20 atoms, 54 k-points): 9 s on 4 vCPUs (AMD EPYC).", "Together these used 4.4 vCPU-hours.", "Its runs, timed or not, include those on the perfect crystal, but not any shared ones behind its element's energy."]}}